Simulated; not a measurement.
{"formula": "FrLuZnTe3", "space_group": "Cmcm", "property": "electric field gradients and quadrupole couplings", "method": {"name": "r²SCAN+rVV10", "program": "dft", "known_error": "In our tests on 74 crystals, 83 quadrupole couplings of various elements lay typically 10% from the measured ones, and within 25% four times in five, though small ones can be far off."}, "notes": ["The gradients are for atoms at rest. Vzz is the tensor's principal value of largest size. A coupling is the size of eQVzz/h, for the isotope's tabulated quadrupole moment Q (Stone, IAEA, INDC(NDS)-0833, 2021). A site's number counts its element's sites in the structure's order.", "Spin–orbit coupling is left out, which can move the gradients at and beside Lu and Te. In our tests it moved some heavy elements' by next to nothing, and Bi's in Bi₂Se₃ by over half.", "We haven't compared a gradient at Fr with measurement, so the known error doesn't cover it.", "The remaining notes are on the crystal's structure and ground state.", "Nearly all the compounds of Fr from which the hull is built are copies of like elements' compounds, so a missing competing phase is likelier than usual.", "The gap in r²SCAN+rVV10 is typically 20 to 30% too narrow, by our tests.", "With spin–orbit coupling a gap in r²SCAN+rVV10 is usually too narrow, so it needn't be nearer the real one than the gap without."], "values": {"sites": {"Fr": {"Vzz_1e21_V_per_m2": 12.3, "asymmetry": 0.37}, "Lu": {"Vzz_1e21_V_per_m2": 7.8, "asymmetry": 0.25, "isotope": "175Lu", "quadrupole_coupling_size_MHz": 659, "highest_NQR_line_MHz": 140}, "Zn": {"Vzz_1e21_V_per_m2": -2.52, "asymmetry": 0.61, "Vzz_axis": "along c", "isotope": "67Zn", "quadrupole_coupling_size_MHz": 7.43, "highest_NQR_line_MHz": 2.1}, "Te1": {"Vzz_1e21_V_per_m2": 13.8, "asymmetry": 0.47}, "Te2": {"Vzz_1e21_V_per_m2": 20.8, "asymmetry": 0.05}}}, "structure": {"cell": {"a": 4.332, "b": 17.098, "c": 11.487}, "sites": [["Fr", "4c", 0, 0.2555, 0.25], ["Lu", "4a", 0, 0, 0], ["Zn", "4c", 0, 0.54, 0.25], ["Te", "4c", 0, 0.9438, 0.25], ["Te", "8f", 0, 0.3813, 0.5534]], "relaxed_in": "r²SCAN+rVV10", "starting_structure": "a guess, made by putting other elements into another crystal's structure, with its cell estimated from like compounds, by learned potentials and a fit to DFT's volumes"}, "ground_state": {"method": "r²SCAN+rVV10", "program": "dft", "energy_above_hull_meV_per_atom": 0, "magnetic_order": "none"}, "run_times": {"this_property": ["r²SCAN+rVV10 single point with electric field gradients (12 atoms, 120 k-points): 73 s on 4 vCPUs (Intel Xeon)."]}}